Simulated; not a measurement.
{"formula": "YAg2In", "space_group": "P6_3/mmc", "property": "plasma frequency and Fermi velocity", "method": {"name": "r²SCAN", "program": "The DFT code and BoltzTraP2 26.3.1", "known_error": "In our tests on 28 metals, its plasma frequencies missed the measured ones by 13% in the median and were mostly too high, most of all in the magnets Fe and FeSn, at 1.7 and 2.6 times the measured."}, "notes": ["BoltzTraP2 interpolated the bands from 120 irreducible k-points. The sums over the Fermi surface are at 300 K, without spin–orbit coupling. The plasma frequency is Drude's, unscreened. All electrons are taken to have one mean free path λ, which isn't calculated. Correlations that make electrons heavier are left out."], "values": {"plasma_frequency_eV": 4.46, "rms_fermi_velocity_1e5_m_per_s": 5.45, "resistivity_times_mean_free_path_1e-16_ohm_m2": 14.8, "lowest_plasma_frequency_eV": 3.79, "highest_plasma_frequency_eV": 4.76, "resistivity_times_mean_free_path_along_best_axis_1e-16_ohm_m2": 13.6, "resistivity_times_mean_free_path_along_worst_axis_1e-16_ohm_m2": 18.0}, "structure": {"cell": {"a": 4.753, "c": 8.966}, "sites": [["Y", "2c", "1/3", "2/3", 0.25], ["Ag", "4f", "1/3", "2/3", 0.5911], ["In", "2a", 0, 0, 0]], "relaxed_in": "r²SCAN", "starting_structure": "a calculated one from the Open Quantum Materials Database"}, "ground_state": {"method": "r²SCAN", "program": "dft", "energy_above_hull_meV_per_atom": 38, "magnetic_order": "none"}, "notes_on_the_results": {"notes": ["The plasma frequency is 4.76 eV in the ab plane and 3.79 along c, with a root mean square of 4.46. On their own k-mesh, these sums have 0.56 states per eV and atom at the Fermi level.", "The resistivity times λ is 13.6 × 10⁻¹⁶ Ω m² in the ab plane and 18.0 along c, with a harmonic mean of 14.8.", "The remaining notes are on the crystal's structure and ground state.", "The crystal lies 38 meV per atom above another structure of this formula, a measured one (COD 1509655) in space group Fm-3m."]}, "run_times": {"this_property": ["r²SCAN single point with band energies, 2 runs (8 atoms, 320 k-points): 13 s (bands at 56 k-points) and 16 s (bands at 120 k-points) on 4 vCPUs (AMD EPYC).", "r²SCAN single point with band energies (8 atoms, 320 k-points, bands at 320 k-points): 11 s on 16 vCPUs (AMD EPYC).", "BoltzTraP2, band interpolation and Boltzmann transport, 2 runs (8 atoms, 6 bands): 5 s (120 irreducible k-points) and 7 s (56 irreducible k-points) on 4 vCPUs (Intel Xeon).", "Together these used 5.7 vCPU-minutes."]}}